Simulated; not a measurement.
{"series": "Interstitials at interface 1, in a stack of amorphous Ta₂O₅ between TiN(001) electrodes with 5.2 more O per nm², by the element", "what_changes": "the element", "about": "These values are gathered from the members' own records, and the series may have further members that aren't given here. A pair of members is compared in the methods that have both. The methods disagree on it if two put it in opposite orders, each by more than any stated margin, and it's otherwise too close to tell if one is within that margin. Signs are counted likewise. A percentage is null where the mean size is within the margin. Agreement between methods doesn't show that they're right.", "quantities": [{"quantity": "the formation energy at the electrode's Fermi level, with atoms from their elements, in eV", "methods_and_checks": ["Plane-wave PAW DFT, with waves that fade out about a cutoff of 510 eV and end at 561, a shifted 2×2×1 k-mesh and 0.2 eV of Gaussian smearing, extrapolated to none. The meta-GGA r²SCAN relaxed all the atoms, and so did the screened hybrid HSE06 for a defect that was put over 3.5 Å into the oxide. The other values, with the meta-GGA LAK's and the GGA PBEsol's, are single points on r²SCAN's structures. Each functional's last run had a search for lower electronic states, and a free spin unless a note says otherwise. A hybrid gives the oxide the widest gap of these, and is the least suited to the metal. Against 10 measured barriers for electrons, in stacks with stoichiometric interfaces, HSE06 was 1.34 eV off on average (42% of their size), mostly too low. That failed our check, as it did no better between like cases than predicting no change. Against 8 measured barriers for electrons, in stacks with oxidised interfaces, HSE06 was 0.80 eV off on average (25% of their size), mostly too low. That failed our check, as it did no better between like cases than predicting no change. A defect's shift of the barrier had the measured sign in 9 of 9 cases in HSE06, as a median over sites, though 7 of those medians were under 0.1 eV. No formation energy or size of a shift was checked. The cell is neutral, so any charge on the defect comes from the electrodes, whose Fermi level sets it. Every value is for this cell's 8.6 × 10¹³ defects per cm², with no correction to a lone defect. Inside the oxide that density favours smaller charges, lowers a positive defect's levels and raises a negative one's. No value has vibrations or temperature."], "members": [{"member": "F, 2.0 Å from the electrode's outer plane at interface 1", "HSE06": -2.56, "LAK": -2.94, "r²SCAN": -2.84, "PBEsol": -2.51}, {"member": "H, 2.4 Å from the electrode's outer plane at interface 1", "HSE06": -0.33, "LAK": -0.24, "r²SCAN": -0.31, "PBEsol": -0.56}, {"member": "N, 0.8 Å from the electrode's outer plane at interface 1", "note": "The barrier's shift is this form's, and not the defect's in general. In r²SCAN another form is 0.06 eV higher, and at this cell's density shifts it by +0.21 eV instead of +0.01.", "HSE06": 2.06, "LAK": 2.0, "r²SCAN": 1.92, "PBEsol": 1.77}, {"member": "O, 1.8 Å from the electrode's outer plane at interface 1", "note": "In r²SCAN the bonding also changed over 5 Å from the defect (O164–Ta237), which is particular to this model, and the bands' shifts include that dipole. So the bands' shifts may include about that much of the stack's own rearrangement.", "HSE06": -1.08, "LAK": -1.58, "r²SCAN": -1.5, "PBEsol": -1.24}], "agreement": {"margin": 0.05, "all methods": {"on_each_member's_sign": {"agree": 4, "disagree": 0}, "on_each_pair's_order": {"agree": 6, "disagree": 0}}, "LAK against HSE06": {"on_each_member's_sign": {"agree": 4, "disagree": 0}, "on_each_pair's_order": {"agree": 6, "disagree": 0}, "mean_difference": -0.212, "mean_absolute_difference_as_percent_of_the_mean_size": 17.1, "mean_absolute_difference_in_changes_between_members_as_percent_of_their_mean_size": 14.3}, "r²SCAN against HSE06": {"on_each_member's_sign": {"agree": 4, "disagree": 0}, "on_each_pair's_order": {"agree": 6, "disagree": 0}, "mean_difference": -0.205, "mean_absolute_difference_as_percent_of_the_mean_size": 14.3, "mean_absolute_difference_in_changes_between_members_as_percent_of_their_mean_size": 10.0}, "PBEsol against HSE06": {"on_each_member's_sign": {"agree": 4, "disagree": 0}, "on_each_pair's_order": {"agree": 6, "disagree": 0}, "mean_difference": -0.157, "mean_absolute_difference_as_percent_of_the_mean_size": 12.1, "mean_absolute_difference_in_changes_between_members_as_percent_of_their_mean_size": 7.5}}}, {"quantity": "the shift of the electron barrier at the nearer interface, in eV", "methods_and_checks": ["Plane-wave PAW DFT, with waves that fade out about a cutoff of 510 eV and end at 561, a shifted 2×2×1 k-mesh and 0.2 eV of Gaussian smearing, extrapolated to none. The meta-GGA r²SCAN relaxed all the atoms, and so did the screened hybrid HSE06 for a defect that was put over 3.5 Å into the oxide. The other values, with the meta-GGA LAK's and the GGA PBEsol's, are single points on r²SCAN's structures. Each functional's last run had a search for lower electronic states, and a free spin unless a note says otherwise. A hybrid gives the oxide the widest gap of these, and is the least suited to the metal. Against 10 measured barriers for electrons, in stacks with stoichiometric interfaces, HSE06 was 1.34 eV off on average (42% of their size), mostly too low. That failed our check, as it did no better between like cases than predicting no change. Against 8 measured barriers for electrons, in stacks with oxidised interfaces, HSE06 was 0.80 eV off on average (25% of their size), mostly too low. That failed our check, as it did no better between like cases than predicting no change. A defect's shift of the barrier had the measured sign in 9 of 9 cases in HSE06, as a median over sites, though 7 of those medians were under 0.1 eV. No formation energy or size of a shift was checked. The cell is neutral, so any charge on the defect comes from the electrodes, whose Fermi level sets it. Every value is for this cell's 8.6 × 10¹³ defects per cm², with no correction to a lone defect. Inside the oxide that density favours smaller charges, lowers a positive defect's levels and raises a negative one's. No value has vibrations or temperature."], "members": [{"member": "F, 2.0 Å from the electrode's outer plane at interface 1", "HSE06": 0.17, "LAK": 0.17, "r²SCAN": 0.16, "PBEsol": 0.15}, {"member": "H, 2.4 Å from the electrode's outer plane at interface 1", "HSE06": -0.13, "LAK": -0.12, "r²SCAN": -0.11, "PBEsol": -0.09}, {"member": "N, 0.8 Å from the electrode's outer plane at interface 1", "note": "The barrier's shift is this form's, and not the defect's in general. In r²SCAN another form is 0.06 eV higher, and at this cell's density shifts it by +0.21 eV instead of +0.01.", "HSE06": 0.01, "LAK": 0.01, "r²SCAN": 0.01, "PBEsol": 0.02}, {"member": "O, 1.8 Å from the electrode's outer plane at interface 1", "note": "In r²SCAN the bonding also changed over 5 Å from the defect (O164–Ta237), which is particular to this model, and the bands' shifts include that dipole. So the bands' shifts may include about that much of the stack's own rearrangement.", "HSE06": 0.11, "LAK": 0.11, "r²SCAN": 0.11, "PBEsol": 0.11}], "agreement": {"margin": 0.02, "all methods": {"on_each_member's_sign": {"agree": 3, "disagree": 0, "too_close_to_tell": 1}, "on_each_pair's_order": {"agree": 6, "disagree": 0}}, "LAK against HSE06": {"on_each_member's_sign": {"agree": 3, "disagree": 0, "too_close_to_tell": 1}, "on_each_pair's_order": {"agree": 6, "disagree": 0}, "mean_difference": 0.0025, "mean_absolute_difference_as_percent_of_the_mean_size": 2.4, "mean_absolute_difference_in_changes_between_members_as_percent_of_their_mean_size": 3.0}, "r²SCAN against HSE06": {"on_each_member's_sign": {"agree": 3, "disagree": 0, "too_close_to_tell": 1}, "on_each_pair's_order": {"agree": 6, "disagree": 0}, "mean_difference": 0.0025, "mean_absolute_difference_as_percent_of_the_mean_size": 7.1, "mean_absolute_difference_in_changes_between_members_as_percent_of_their_mean_size": 9.0}, "PBEsol against HSE06": {"on_each_member's_sign": {"agree": 3, "disagree": 0, "too_close_to_tell": 1}, "on_each_pair's_order": {"agree": 6, "disagree": 0}, "mean_difference": 0.0075, "mean_absolute_difference_as_percent_of_the_mean_size": 16.7, "mean_absolute_difference_in_changes_between_members_as_percent_of_their_mean_size": 19.0}}}]}